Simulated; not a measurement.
{"material": "amorphous SiO₂/largely crystalline HfO₂ with an oxide layer of 50% B and 50% Ba, at 10.9×10¹⁴ cations/cm²", "family": "thinner and thicker dipole layers between amorphous silica and largely crystalline hafnia", "design": {"dopant": "B", "codopant": "Ba", "share": 50, "cations": 12}, "added_cations_1e14_per_cm2": {"B": 5.44, "Ba": 5.44}, "method": "Learned potentials made this structure. NEP89 quenched the two films, and PET-MAD relaxed them, and then, with every mass set to 25 u, melted the middle of the stack at 5000 K, held it at 3200 K for 4.5 ps, cooled it to 1400 K in 9 ps and then to 100 K, and relaxed it. r²SCAN at 500 eV (PAW, Γ point, dipole correction) then relaxed it for up to 12 steps, towards 0.12 eV/Å. Atoms tagged 0 stayed where the potentials put them, and those tagged 2 moved as one body. The undoped stacks' and crystalline oxides' values were calculated beforehand in the DFT code, with the same PAW files. A threshold shift is the vacuum step of a blank, which is the same stack with a layer of HfO₂, less this stack's. The blank's layer has as many cations as this one. What HSE06 adds to the blank is taken from a blank with eight. No cell was tested for whether bonds still join the silica to the hafnia.", "check_against_measurements": "At this dose the method failed its check. With La, Al and Y, mean shifts from the blank were 0.37 V off, where predicting no shift gives 0.29, though the three came out in the measured order. From the stack with no layer, which wasn't the check's zero, they were 0.20 V off. The measured values were interpolated or scaled from other doses, and the other elements and quantities are unchecked at this one. No measured shift was compared for B. No measured shift was compared for Ba.", "limits": "There is no silicon channel, gate metal or fixed charge, and the layer was put at the interface by hand. The potentials have no explicit long-range electrostatics. PET-MAD's energies favour large dipoles more than r²SCAN's do, so it probably exaggerates differences between layers. The slab's free faces can set its gap. The melt's height is fixed by an assumed volume for each oxide, which the added thickness mostly repeats.", "note": "This is one small glass. Its step scatters from glass to glass by 0.6 to 1.2 V, depending on the layer, so only the mean of many is a prediction. A state's shares are as the DFT code divides it among the atoms, and another division would give other shares.", "zero_of_the_shifts": "The blank only adds HfO₂ to HfO₂, which should shift nothing, yet its vacuum step lies 0.41 ± 0.05 V from that of the stack with no layer, for an unknown cause. So the zero of these shifts is unsure by about that much, and those from the blank were mostly more negative than the measured ones.", "threshold_shift_of_all_cells_V": {"mean": -1.171, "standard_error": 0.091, "cells": 126, "mean_from_the_stack_with_no_layer": -0.758}, "r2SCAN": {"vacuum_step_hafnia_less_silica_eV": -0.897, "slab_gap_eV": 4.238, "highest_filled_state_shares": {"O": 0.94, "Si": 0.04, "Hf": 0.0, "B": 0.0, "Ba": 0.02}, "lowest_empty_state_shares": {"O": 0.41, "Si": 0.0, "Hf": 0.59, "B": 0.0, "Ba": 0.0}, "threshold_shift_V": -0.171, "largest_force_left_eV_per_angstrom": 0.351, "dopants": {"B": {"effective_coordination_number": 2.9, "oxygen_bond_angstrom": 1.368, "share_of_its_oxygens_on_Si": 0.24, "share_of_its_oxygens_on_Hf": 0.47}, "Ba": {"effective_coordination_number": 5.75, "oxygen_bond_angstrom": 2.712, "share_of_its_oxygens_on_Si": 0.55, "share_of_its_oxygens_on_Hf": 0.28}}, "Si_O_Si_bridges": 44, "oxygens_on_one_Si": 9, "O_O_bonds": 0}, "structure_from_the_learned_potentials": {"cell_angstrom": [10.5, 10.5, 30.0], "elements": "O O Si O Si O Si O O O O Si O Si O O Si O O O O O O Si O O O O Si O O O Si Si Si O O Si O O Si O Si O O Si Si O O Si O Si Si O Si Si O O O O O O O O O O O Si O O Si Si Hf O O Hf O Hf Hf O O O O O O Hf O Hf O O O O O Hf Hf O Hf Hf O O Hf Hf O O Hf Hf Hf O O Hf O Hf O O O O O O Hf Hf O O O Hf O Hf O O O O O O O O O O O O Hf O O O Hf Hf O O O O O B B Ba O Ba O B O O B O Ba O Ba B O Ba O O B Ba O", "tags": "111000110001001010101111110011110111101001001100010100001011100110110101222222112212222211212222122111211211212111222212121211211121111121121121111111111111111111111111111", "positions_angstrom": [[6.516, 3.842, 12.614], [3.577, 6.106, 9.33], [9.556, 5.352, 11.879], [10.055, 2.446, 8.838], [4.059, 4.326, 5.888], [10.076, 6.903, 7.68], [4.832, 6.132, 10.428], [4.136, 4.881, 14.165], [9.13, 8.247, 5.801], [6.52, 6.773, 7.643], [8.006, 0.011, 5.733], [4.07, 1.391, 11.891], [5.602, 4.932, 5.822], [1.937, 6.441, 5.58], [1.268, 7.654, 9.581], [5.473, 0.71, 6.47], [6.678, 5.456, 12.724], [7.048, 4.171, 7.875], [7.592, 9.65, 11.997], [9.766, 10.467, 7.586], [9.088, 0.198, 10.013], [5.533, 7.634, 9.766], [7.39, 2.862, 10.337], [3.801, 2.104, 9.046], [5.35, 2.432, 8.771], [0.101, 6.517, 12.242], [3.003, 5.303, 5.042], [2.064, 6.485, 7.205], [7.87, 0.103, 13.402], [8.137, 5.949, 12.315], [1.148, 4.624, 8.804], [3.676, 5.434, 11.59], [3.913, 1.186, 6.314], [8.637, 9.291, 10.786], [6.405, 3.585, 9.228], [3.712, 2.852, 12.46], [1.218, 8.387, 13.114], [9.46, 9.825, 6.096], [5.751, 4.838, 9.978], [7.665, 1.368, 7.928], [1.809, 9.397, 5.837], [8.071, 8.202, 9.716], [6.841, 5.403, 6.819], [6.835, 9.361, 7.846], [9.964, 8.73, 11.53], [0.162, 3.718, 9.724], [6.793, 7.977, 8.702], [0.389, 10.054, 5.312], [3.007, 0.001, 5.605], [3.395, 4.404, 12.758], [3.948, 2.685, 5.596], [2.783, 4.835, 8.751], [1.074, 7.456, 8.04], [0.328, 6.162, 5.275], [9.141, 1.09, 8.602], [9.542, 6.713, 6.153], [1.824, 4.404, 13.181], [3.537, 4.511, 7.368], [3.131, 3.448, 9.565], [5.69, 1.436, 11.766], [9.584, 4.788, 10.345], [3.166, 1.264, 7.76], [1.465, 8.93, 7.4], [8.016, 1.647, 12.757], [5.735, 6.471, 11.896], [2.218, 7.992, 5.075], [9.112, 10.14, 14.23], [6.946, 2.453, 11.858], [8.254, 5.712, 6.04], [3.603, 1.112, 10.317], [6.946, 0.243, 6.976], [0.736, 3.244, 12.653], [9.928, 8.802, 24.521], [2.924, 2.305, 22.952], [8.173, 4.709, 24.947], [8.176, 0.895, 23.432], [9.922, 2.307, 22.949], [4.675, 0.895, 23.435], [4.652, 5.185, 19.716], [1.201, 3.705, 21.04], [2.924, 7.553, 22.936], [1.176, 9.947, 24.953], [6.489, 10.491, 14.272], [8.179, 9.951, 24.953], [9.926, 5.026, 23.133], [6.426, 8.804, 24.525], [6.424, 10.28, 23.143], [1.177, 6.14, 23.415], [8.13, 3.65, 21.037], [8.133, 6.409, 21.227], [4.672, 9.95, 24.958], [1.309, 1.196, 21.188], [9.931, 7.553, 22.933], [2.926, 3.558, 24.534], [6.425, 3.562, 24.529], [8.173, 2.265, 24.905], [2.93, 2.65, 20.84], [9.924, 3.559, 24.531], [9.927, 10.28, 23.137], [6.318, 6.515, 19.238], [4.738, 10.344, 19.633], [8.129, 5.132, 19.537], [4.677, 2.263, 24.909], [3.172, 1.402, 19.161], [6.475, 7.799, 20.808], [1.176, 0.894, 23.431], [9.924, 2.609, 20.817], [1.17, 6.422, 21.204], [1.176, 7.504, 24.891], [10.047, 7.848, 20.825], [1.176, 4.703, 24.949], [1.218, 5.184, 19.478], [4.676, 3.72, 21.139], [8.051, 1.151, 21.281], [6.426, 5.026, 23.127], [8.178, 7.511, 24.887], [6.421, 2.306, 22.948], [2.927, 5.023, 23.135], [2.916, 7.875, 20.812], [8.176, 6.144, 23.413], [4.706, 8.92, 21.095], [4.677, 4.707, 24.949], [8.344, 8.954, 20.808], [2.925, 8.802, 24.523], [2.96, 9.356, 19.326], [8.081, 0.017, 19.527], [1.171, 2.26, 24.906], [4.717, 6.418, 21.304], [10.445, 9.009, 18.896], [6.434, 1.237, 19.17], [6.428, 7.556, 22.934], [6.409, 9.208, 19.292], [9.867, 1.096, 19.437], [8.572, 9.678, 17.639], [6.348, 4.007, 19.223], [0.619, 5.692, 17.505], [4.679, 7.51, 24.887], [8.574, 5.667, 17.576], [6.414, 2.569, 20.802], [2.926, 10.278, 23.14], [1.169, 9.01, 21.062], [3.589, 2.022, 16.833], [4.676, 6.142, 23.414], [1.243, 0.031, 19.494], [3.01, 6.53, 19.321], [0.876, 3.032, 11.015], [3.48, 0.139, 12.655], [4.694, 1.148, 21.24], [4.735, 9.878, 17.338], [9.852, 6.334, 17.741], [0.265, 7.881, 12.335], [5.094, 8.778, 13.017], [6.355, 5.82, 14.304], [6.918, 7.628, 16.807], [9.865, 6.567, 19.286], [4.992, 5.864, 14.672], [4.568, 6.852, 15.445], [1.582, 0.844, 17.587], [9.614, 8.814, 17.794], [9.739, 7.683, 17.022], [5.857, 1.708, 16.098], [0.888, 1.891, 13.384], [0.959, 0.044, 14.845], [3.654, 9.359, 16.823], [2.722, 8.878, 16.19], [1.621, 9.865, 10.474], [2.954, 4.052, 19.256], [9.844, 4.089, 12.856], [2.776, 1.506, 17.733], [1.768, 6.504, 15.25], [9.92, 4.026, 19.36]]}, "structure_after_r2SCAN": {"cell_angstrom": [10.5, 10.5, 30.0], "elements": "O O Si O Si O Si O O O O Si O Si O O Si O O O O O O Si O O O O Si O O O Si Si Si O O Si O O Si O Si O O Si Si O O Si O Si Si O Si Si O O O O O O O O O O O Si O O Si Si Hf O O Hf O Hf Hf O O O O O O Hf O Hf O O O O O Hf Hf O Hf Hf O O Hf Hf O O Hf Hf Hf O O Hf O Hf O O O O O O Hf Hf O O O Hf O Hf O O O O O O O O O O O O Hf O O O Hf Hf O O O O O B B Ba O Ba O B O O B O Ba O Ba B O Ba O O B Ba O", "tags": "111000110001001010101111110011110111101001001100010100001011100110110101222222112212222211212222122111211211212111222212121211211121111121121121111111111111111111111111111", "positions_angstrom": [[6.741, 3.76, 12.587], [3.647, 6.09, 9.298], [9.638, 5.39, 11.817], [10.055, 2.446, 8.838], [4.059, 4.326, 5.888], [10.076, 6.903, 7.68], [4.87, 6.089, 10.44], [4.237, 4.914, 14.074], [9.13, 8.247, 5.801], [6.52, 6.773, 7.643], [8.006, 0.011, 5.733], [4.104, 1.447, 11.86], [5.602, 4.932, 5.822], [1.937, 6.441, 5.58], [1.301, 7.678, 9.574], [5.473, 0.71, 6.47], [6.827, 5.384, 12.699], [7.048, 4.171, 7.875], [7.539, 9.549, 11.808], [9.766, 10.467, 7.586], [9.1, 0.182, 9.984], [5.582, 7.61, 9.814], [7.435, 2.785, 10.275], [3.818, 2.104, 9.034], [5.362, 2.41, 8.734], [0.242, 6.52, 12.138], [3.003, 5.303, 5.042], [2.064, 6.485, 7.205], [7.868, -0.097, 13.238], [8.239, 6.005, 12.283], [1.173, 4.625, 8.764], [3.63, 5.584, 11.589], [3.913, 1.186, 6.314], [8.659, 9.231, 10.677], [6.421, 3.546, 9.213], [3.866, 2.974, 12.278], [1.48, 8.462, 12.626], [9.46, 9.825, 6.096], [5.75, 4.758, 10.01], [7.665, 1.368, 7.928], [1.809, 9.397, 5.837], [8.137, 8.141, 9.602], [6.841, 5.403, 6.819], [6.835, 9.361, 7.846], [9.986, 8.684, 11.383], [0.173, 3.736, 9.682], [6.793, 7.977, 8.702], [0.389, 10.054, 5.312], [3.007, 0.001, 5.605], [3.448, 4.454, 12.701], [3.948, 2.685, 5.596], [2.806, 4.838, 8.749], [1.074, 7.456, 8.04], [0.328, 6.162, 5.275], [9.141, 1.09, 8.602], [9.542, 6.713, 6.153], [1.894, 4.349, 13.143], [3.537, 4.511, 7.368], [3.152, 3.447, 9.557], [5.732, 1.398, 11.766], [9.597, 4.812, 10.289], [3.166, 1.264, 7.76], [1.465, 8.93, 7.4], [8.08, 1.482, 12.684], [5.808, 6.346, 11.91], [2.218, 7.992, 5.075], [9.094, 9.788, 13.996], [7.039, 2.357, 11.806], [8.254, 5.712, 6.04], [3.66, 1.097, 10.294], [6.946, 0.243, 6.976], [0.76, 3.257, 12.598], [10.3, 9.026, 23.813], [3.296, 2.529, 22.245], [8.545, 4.933, 24.24], [8.549, 1.119, 22.725], [10.294, 2.531, 22.242], [5.047, 1.119, 22.728], [5.023, 5.403, 18.997], [1.563, 3.908, 20.338], [3.296, 7.777, 22.228], [1.548, 10.171, 24.245], [6.519, 10.297, 14.129], [8.551, 10.175, 24.246], [10.298, 5.249, 22.426], [6.799, 9.028, 23.817], [6.797, 10.504, 22.436], [1.55, 6.364, 22.708], [8.473, 3.875, 20.313], [8.504, 6.621, 20.524], [5.045, 10.174, 24.251], [1.68, 1.415, 20.535], [10.303, 7.777, 22.226], [3.298, 3.782, 23.826], [6.797, 3.785, 23.821], [8.546, 2.489, 24.197], [3.303, 2.862, 20.134], [10.296, 3.783, 23.824], [10.299, 10.503, 22.43], [6.692, 6.717, 18.537], [5.089, 10.538, 18.936], [8.47, 5.351, 18.804], [5.049, 2.487, 24.202], [3.472, 1.581, 18.479], [6.844, 8.004, 20.094], [1.548, 1.118, 22.724], [10.27, 2.826, 20.116], [1.536, 6.626, 20.502], [1.548, 7.728, 24.184], [10.396, 8.04, 20.153], [1.548, 4.927, 24.242], [1.583, 5.366, 18.802], [5.047, 3.948, 20.424], [8.407, 1.379, 20.58], [6.798, 5.25, 22.42], [8.551, 7.735, 24.179], [6.793, 2.53, 22.241], [3.3, 5.247, 22.428], [3.285, 8.067, 20.113], [8.549, 6.368, 22.706], [5.078, 9.126, 20.39], [5.049, 4.931, 24.242], [8.695, 9.168, 20.144], [3.298, 9.026, 23.816], [3.303, 9.54, 18.663], [8.432, 0.22, 18.862], [1.544, 2.484, 24.198], [5.078, 6.632, 20.591], [10.806, 9.198, 18.286], [6.793, 1.444, 18.46], [6.8, 7.78, 22.227], [6.781, 9.42, 18.584], [10.236, 1.286, 18.785], [9.0, 9.906, 16.988], [6.697, 4.196, 18.48], [0.967, 5.864, 16.866], [5.052, 7.734, 24.179], [8.949, 5.9, 16.862], [6.767, 2.79, 20.083], [3.298, 10.502, 22.432], [1.53, 9.204, 20.425], [3.777, 2.249, 16.156], [5.048, 6.366, 22.707], [1.594, 0.218, 18.896], [3.372, 6.728, 18.614], [0.914, 3.073, 10.96], [3.423, 0.308, 12.698], [5.055, 1.373, 20.528], [5.016, 10.14, 16.715], [10.212, 6.532, 17.089], [0.437, 7.88, 12.035], [4.917, 8.804, 12.709], [6.51, 5.662, 14.29], [7.377, 8.023, 15.918], [10.204, 6.766, 18.609], [5.131, 5.936, 14.425], [4.739, 7.116, 14.842], [1.862, 0.95, 16.95], [10.006, 9.016, 17.175], [10.182, 7.909, 16.381], [6.095, 2.008, 15.599], [0.8, 1.87, 13.261], [0.983, -0.043, 14.576], [3.981, 9.588, 16.198], [3.041, 9.077, 15.558], [1.507, 10.044, 10.307], [3.32, 4.247, 18.55], [9.897, 4.133, 12.8], [3.024, 1.673, 17.065], [1.975, 6.696, 14.732], [10.277, 4.221, 18.657]]}, "run_times": ["melt and quench of 2 cells with the learned potential PET-MAD, 64 runs (171 atoms): 2,115 to 7,243 s each on 4 vCPUs (AMD EPYC, Intel Xeon).", "r²SCAN relaxation, 126 runs (171 atoms): 145 to 894 s each on 16 vCPUs (AMD EPYC, Intel Xeon).", "HSE06 single point, 4 runs (171 atoms): 556 to 896 s each on 16 vCPUs (AMD EPYC, Intel Xeon)."]}